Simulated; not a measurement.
{"formula": "Mg8CoSn2", "space_group": "C2/m", "property": "magnetic moments under pressure", "method": {"name": "r²SCAN, from cells of slightly less and more volume with the shape and atoms relaxed, at 0 K", "program": "dft", "known_error": "In our tests of r²SCAN on three strongly magnetic metals, the net moment's fall with pressure was within 12% of the measured one in two of them, but three times too small in YFe₂, and in 29 crystals whose d ln m/d ln V was 1 or more, another meta-GGA found no magnetic order in half, and typically differed by a factor of two in the rest."}, "notes": ["The values leave out spin–orbit coupling.", "The remaining notes are on the crystal's structure and ground state.", "r²SCAN puts the magnetic metals Cr, Fe and Co too low in energy beside many of their compounds, so one that has been made can seem unstable, most of all where that element is among its competing phases.", "r²SCAN can give a metal moments that are too large, or that the real one lacks, and can choose the wrong order."], "caution": "Some of these results are doubtful; see the notes after them.", "structure": {"cell": {"a": 15.946, "b": 4.78, "c": 6.797, "beta": 114.95}, "sites": [["Mg", "4i", 0.1281, 0, 0.388], ["Mg", "4i", 0.1343, 0, 0.8844], ["Mg", "4i", 0.3203, 0, 0.8117], ["Mg", "4i", 0.4976, 0, 0.2236], ["Co", "2a", 0, 0, 0], ["Sn", "4i", 0.3199, 0, 0.3206]], "relaxed_in": "r²SCAN", "starting_structure": "a calculated one from the Alexandria database"}, "values": {"log_moment_slope_with_log_volume": null, "hydrostatic_bulk_modulus_GPa": null}, "ground_state": {"method": "r²SCAN", "program": "dft", "energy_above_hull_meV_per_atom": 113, "magnetic_order": "antiferromagnetic"}, "notes_on_the_results": {"notes": ["Under pressure the cell has a strain that costs next to nothing, so no slope is given.", "Its elastic constants didn't settle whether the structure is mechanically stable, and these results are for it with its symmetry kept."]}, "run_times": {"this_property": ["r²SCAN relaxation in a fixed cell, 7 runs (22 atoms, 216 k-points, spin-polarised): from 1.8 min (1 step) to 7.4 min (5 steps) on 16 vCPUs, summing to 28 min."]}}